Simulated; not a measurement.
{"formula": "LiSc2Te3", "space_group": "Immm", "property": "optical response and colour of a metal", "method": {"name": "r²SCAN+rVV10", "program": "dft", "known_error": "In our tests on 21 metals, its reflectance near 633 nm missed the measured one by 4 percentage points in the median, but by 19 to 28 in copper, TiN and AuAl₂, and in an earlier test by 38 in VN."}, "notes": ["The spectrum is that of independent particles, without local fields or spin–orbit coupling. The free electrons' damping isn't calculated, but taken as 0.1 eV. The transitions between bands are smeared by 0.1 eV, and their lifetimes, which would smooth peaks and dips, are left out.", "A reflectance is a flat surface's at normal incidence, and the colour is that of its mirror reflection in daylight. They and ε are means over polarisations. The film is free-standing and has that mean ε, and the sunlight is AM1.5G. The sphere is far smaller than the wavelength, and a value for a range is a mean over photon energy.", "The lowest plasmon is taken as the first energy at which ε₁ rises through zero with an ε₂ under 2, or under 5 if that zero is sharp. The strongest peak of energy loss can lie far higher."], "structure": {"cell": {"a": 4.118, "b": 5.862, "c": 12.528}, "sites": [["Li", "2a", 0, 0, 0], ["Sc", "4i", 0, 0, 0.3344], ["Te", "2d", 0.5, 0, 0.5], ["Te", "4j", 0.5, 0, 0.1668]], "relaxed_in": "r²SCAN+rVV10", "starting_structure": "a calculated one from the Alexandria database"}, "values": {"unscreened_plasma_energy_of_free_electrons_eV": 3.07, "least_unscreened_plasma_energy_over_polarisations_eV": 2.41, "polarisation_of_plasmon_and_onset": "along a", "lowest_plasmon_eV": 1.18, "interband_onset_eV": null, "width_of_clear_window_above_plasmon_eV": 0.07, "reflectance_percent": {"450 nm": 36, "550 nm": 30, "633 nm": 27, "650 nm": 26}, "permittivity_at_633_nm": {"ε1": 9.3, "ε2": 2.7}, "interband_ε2": {"0.5 eV": 3.5, "0.75 eV": 5.1, "1 eV": 2.4, "1.25 eV": 1.7, "1.5 eV": 1.8, "2 eV": 2.9, "3 eV": 11, "5 eV": 7.2}, "colour_CIELAB": {"L*": 62, "a*": 0, "b*": -8, "C*": 8}, "sunlight_absorbed_by_an_opaque_piece_percent": 68, "daylight_through_a_10_nm_film_percent": 55, "width_of_hyperbolic_range_eV": 0.02, "absorption_of_a_small_sphere_in_water_um2_per_um3": {"400 to 700 nm": 7.5, "700 to 1350 nm": 9.3}, "mean_interband_ε2_from_800_to_2500_nm": 2.9}, "ground_state": {"method": "r²SCAN+rVV10", "program": "dft", "energy_above_hull_meV_per_atom": 30, "magnetic_order": "none"}, "notes_on_the_results": {"notes": ["The free electrons' plasma energy is 3.07 eV (3.5 along a, 3.1 along b and 2.4 along c). The plasmon is given for light polarised along a, where the crystal conducts best. With the transitions between bands, the lowest plasmon lies at 1.18 eV, where that polarisation's ε₁ rises through zero and ε₂, with the free electrons' part, is 1.6. By axis, the lowest plasmons are: 1.18 eV along a, 0.99 eV along b and none under 8 eV (a zero at 0.66 eV is too damped) along c.", "Up to 8 eV, the mean ε₂ of the transitions between bands has local peaks of 11 at 3.0 eV, 8.7 at 4.4 eV and 9.1 at 5.8 eV. For light polarised along a, the ε₂ of the transitions between bands is already over 1 at 0.3 eV, the lowest energy that is looked at, so no onset is given. But it falls under 1 higher up. Counting only energies below 5 eV, it stays there longest from 0.85 eV, and that stretch ends at 1.25 eV. It stays under 1 from the plasmon up to 1.25 eV, which is a clear window of 0.07 eV, less than the transitions are smeared by.", "At 633 nm, depending on the polarisation, it reflects 24% along a, 30% along b and 27% along c, a contrast of 6 points.", "Between 0.5 and 5 eV, a small sphere of it in water absorbs with its most prominent peak at 1.03 eV, where its cross-section for each volume is 28 μm² per μm³ and ε is −3.5 + 1.9i for the polarisation that absorbs most. By 5 eV that cross-section has risen further, to 45. The sphere's plasmon needs ε₁ near −3.5 and a small ε₂.", "From 6.15 eV to 6.37 eV, ε₁ is negative for one polarisation and positive for another, and that is the widest of several such stretches. But to count as hyperbolic it has to be larger in size than ε₂ in both, and no such range is 0.05 eV wide. Within that stretch it comes nearest at 6.29 eV, where ε is −0.32 + 7.8i along a, 0.41 + 9.4i along b and 0.23 + 8.5i along c."]}, "run_times": {"this_property": ["r²SCAN+rVV10 single point with independent-particle optics (6 atoms, 432 k-points, 91 bands, k·p interpolation between the k-points): 90 s on 4 vCPUs (Intel Xeon)."]}}